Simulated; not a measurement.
{"formula": "KAg2PS4", "space_group": "I-42m", "property": "relaxed structure and ground state", "method": {"name": "r²SCAN-L", "program": "VASP 6.6.1", "in_general": "The crystal is relaxed with density functional theory in VASP, a plane-wave PAW code, using r²SCAN-L, a meta-GGA functional that takes the density's Laplacian in place of the orbitals' kinetic energy, with spin. DFT starts from a learned potential's guess (PET-MAD or PET-OMat) where that lies near the starting structure, and from the starting structure too where the guess goes far. A few collinear magnetic orders are tried wherever a moment survives, and the relaxation keeps the starting symmetry unless such an order lowers it. All this is at 0 K, for perfectly ordered crystals, without zero-point energy, spin–orbit coupling, a Hubbard U or long-range dispersion forces. VASP gives the energies, forces and stresses, and our own optimiser moves the atoms and the cell, with the stress corrected for the finite cutoff. With moments it converges badly in VASP at these settings. In our tests on 16 small magnets a tenth of its runs failed, and only four crystals had a result after four or more hours on 16 CPUs. Four elements that it doesn't take here converged in it to energies that seem too low by over 0.1 eV per atom, and a compound could do the same.", "caveats": ["In our tests this functional took one or more elements, which it isn't run on, to energies that seem too low by over 0.1 eV per atom. A compound could do the same."]}, "values": {"volume_Å3_per_atom": 22.71, "density_g_per_cm3": 3.78, "formation_energy_eV_per_atom": -0.567, "band_gap_eV": 1.37, "least_direct_gap_eV": 1.89, "magnetic_order": "none"}, "structure": {"cell": {"a": 6.668, "c": 8.171}, "sites": [["K", "2a", 0, 0, 0], ["Ag", "4d", 0, 0.5, 0.25], ["P", "2b", 0, 0, 0.5], ["S", "8i", 0.1809, 0.1809, 0.3595]], "relaxed_in": "r²SCAN-L", "starting_structure": "a measured one from the Crystallography Open Database", "before_relaxation": {"space_group": "I-42m", "cell": {"a": 6.647, "c": 8.169}, "sites": [["K", "2a", 0, 0, 0], ["Ag", "4d", 0, 0.5, 0.25], ["P", "2b", 0, 0, 0.5], ["S", "8i", 0.1813, 0.1813, 0.3602]]}}, "measured": ["Measured at an unlisted temperature: a = 6.647 Å and c = 8.169 Å (Wu and Bensch, Journal of Solid State Chemistry, 2008; COD 1509658). The relaxed volume is 0.7% larger. In the measured cell, the relaxed fractional coordinates put every atom within 0.01 Å of its measured place."], "notes_on_the_results": {"notes": ["Relaxed KAg₂PS₄: space group I-42m, 8 atoms in the primitive cell, 22.71 Å³ per atom, 3.78 g/cm³", "Neighbours: K has 8 S (4 at 3.22 and 4 at 3.40 Å) [KS₈ triangular dodecahedron]. Ag has 4 S at 2.60 Å [AgS₄, with angles of 97 and 140°]. P has 4 S at 2.06 Å. S has 1 P at 2.06 Å, 2 Ag at 2.60 Å and 2 K at 3.22 and 3.40 Å. The shortest K–Ag distance is 3.91 Å.", "Formation energy: −0.567 eV per atom, from bcc K (space group Im-3m), fcc Ag (space group Fm-3m), black P (space group Cmce; measured enthalpies usually start from red P or else from white P, which lies higher) and orthorhombic S₈ (space group Fddd).", "Magnetism: no moments survive from a start with parallel spins.", "Band gap (r²SCAN-L): 1.37 eV, indirect, from the zone-boundary point k = (0, 0, 1) to Γ. The least direct gap is 1.89 eV, at the zone-boundary point k = (0, 0, 1). Here k is in the reciprocal axes of the conventional cell."]}, "run_times": {"this_calculation": ["VASP, r²SCAN-L single point, 2 runs (8 atoms): 93 s (3×3×3 k-mesh, spin-polarised, light settings) and 3.5 min (5×5×5 k-mesh) on 4 vCPUs.", "The learned potential PET-OMat, finite-difference Hessian to precondition DFT's relaxation (8 atoms): 10 s on 4 vCPUs (AMD EPYC).", "VASP, r²SCAN-L relaxation (8 atoms, 3×3×3 k-mesh, 3 steps): 5.0 min on 4 vCPUs (Intel Xeon).", "VASP, r²SCAN-L single point with band energies (8 atoms, 75 k-points, bands at 73 k-points): 6.0 min on 4 vCPUs (AMD EPYC).", "Together these used 65 vCPU-minutes."]}}